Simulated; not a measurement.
{"formula": "Ba2MnCrO6", "space_group": "C2/m", "property": "Bader charges", "method": {"name": "r²SCAN+U (U = 1.7 eV on Mn and 1 eV on Cr), with Bader's analysis of the density", "program": "our DFT code", "known_error": "In our tests on over 100 crystals, our DFT code's and VASP's mean charges of an element differed by 0.01 e in the median, and by about 0.3 e at most, in perchlorates, where our DFT code's match a calculation with all the electrons."}, "notes": ["A Bader charge is not an oxidation state: in a salt it's usually smaller, and in an alloy it also counts how the atoms share the space.", "Our own script averages the atoms' charges, and gives any maximum of the density on a bond between two like atoms of a non-metal or metalloid to those atoms.", "The remaining notes are on the crystal's structure and ground state.", "In our tests on oxides, the gap in r²SCAN with a U missed measured ones by 0.5 eV on average, and was about as often too wide as too narrow.", "r²SCAN+U can choose the wrong magnetic order, or give one to a crystal that really has none.", "With a U, an order of the d orbitals can distort a crystal far more than it really does."], "caution": "The crystal's structure or ground state is in some doubt; see the notes after the results.", "structure": {"cell": {"a": 9.979, "b": 5.701, "c": 4.827, "beta": 91.67}, "sites": [["Ba", "4i", 0.3322, 0, 0.245], ["Mn", "2a", 0, 0, 0], ["Cr", "2c", 0, 0, 0.5], ["O", "4i", 0.1502, 0, 0.7704], ["O", "8j", 0.0731, 0.224, 0.2583]], "relaxed_in": "r²SCAN+U (U = 1.7 eV on Mn and 1 eV on Cr)", "starting_structure": "a calculated one from the Alexandria database"}, "values": {"mean_charges_e": {"Ba": 1.65, "Mn": 1.89, "Cr": 1.99, "O": -1.2}, "mean_basin_volumes_Å3": {"Ba": 22.9, "Mn": 6.5, "Cr": 6.6, "O": 13.0}}, "ground_state": {"method": "r²SCAN+U", "program": "our DFT code", "energy_above_hull_meV_per_atom": 53, "magnetic_order": "ferrimagnetic", "kind_of_order_is_decided_in_this_method": false}, "notes_on_the_results": {"notes": ["The remaining notes are on the crystal's structure and ground state.", "The crystal's relaxation began in space group P-3m1 with 10 atoms in the primitive cell, and didn't keep that symmetry.", "The magnetic order is undecided, since the states that were compared may fill their orbitals differently.", "Against the structure on which the magnetic orders were first compared, the lowest one's relaxation strains the crystal by up to 1.8% and shifts atoms by up to 0.09 Å."]}, "run_times": {"this_property": ["Our DFT code, r²SCAN+U single point with Bader charges (20 atoms, 192 k-points, spin-polarised): 66 s on 16 vCPUs (AMD EPYC)."]}}